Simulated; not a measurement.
{"material": "amorphous Ga₀.₉Ti₀.₁O₁.₁₃N₀.₂₈ on GaAs", "family": "amorphous insulators on silicon, germanium and other cubic channels", "design": {"channel": "GaAs", "host": "Ga", "guest": "Ti", "share": 0.1, "nitrogen": 0.2}, "what": "one periodic stack of amorphous Ga₀.₉Ti₀.₁O₁.₁₃N₀.₂₈ and GaAs(001), with two interfaces", "formula": "Ga107Ti7As40N21O83", "method": "A stack is periodic, with two abrupt interfaces on GaAs(001), and has no native oxide, interlayer, hydrogen or fixed charge. Both of the channel's faces end in Ga. The insulator has just enough extra anions to take the electrons of the faces' cut bonds. The insulator was melted and quenched between the faces by the learned potential PET-MAD, with every mass set to 25 u, under restraints that keep the channel whole, its back bonds free of anions, the anions apart and the film unpolarised. Then r²SCAN relaxed it for up to about eight steps at one k-point, with the channel's inner planes held, and lined up the two sides by the potentials at their atoms. The insulator's edges are medians over 6 cells of the glass alone, which PET-MAD quenched and r²SCAN relaxed. They are from PBE0 with 1/ε∞ of exact exchange, in one snapshot of PET-MAD's zero-point and 300 K vibrations. The channel's edges are HSE06's at r²SCAN's lattice, with the valence edge raised as spin–orbit coupling raises r²SCAN's. The code is our DFT code, but for the channel's lattice and spin–orbit shift and the glass's ε∞, which are VASP's.", "check_against_measurements": {"summary": "This method failed its check, against internal photoemission from one group on 12 channels and photoemission from seven groups on silicon. Between channels, a change in the insulator's conduction edge over the channel's valence edge was 0.68 eV off (root mean square), where 0.5 was allowed and predicting no change gives 0.70. A change of insulator was 0.69 eV off for electrons, against 0.64, and 0.87 for holes, against 0.92. Without silica, both were about twice as far off as predicting no change. Against internal photoemission, the conduction edges of insulators other than silica lay 0.5 eV too low on silicon, on average, and 0.5 eV too high on germanium. Barriers for holes were 0.7 eV too high on average, and Al₂O₃'s and HfO₂'s on silicon 0.9 to 2.3 eV too high. Nine of the alloy channels weren't compared, SiGe among them. The channel's gap, which the barrier for electrons subtracts, is unchecked, as are the density, the permittivity and the bonds.", "properties": {}}, "caveats": ["The potential feels no long-range field, and it sets where the ions near the interface end up, and so the interface's dipole. Melting eight pairs again in r²SCAN moved their mean barriers by up to 0.7 eV, and the standard errors leave that out.", "A stack has a gap if r²SCAN gives it over 0.3 eV at its one k-point. The others are averaged in, and the mean is unsound if they are the majority.", "By our own rule, a cell is partly crystallised if its cations' strongest Bragg peak is over half a perfect crystal's. Glassy ones have 0.15 to 0.4 of it, and some lie between.", "The hybrid's gaps of these glasses can miss those of real films by about 2 eV either way. Silica's is 9.9 eV against a measured 8.9 (Afanas'ev and Stesmans, 2000)."], "this_stack": {"electron_barrier_ev": 0.171, "hole_barrier_ev": 2.558, "r2scan_gap_at_one_k_point_ev": 1.266}, "mean_of_all_stacks": {"electron_barrier_ev": 0.167, "hole_barrier_ev": 2.562, "percent_with_a_gap": 100.0}, "partly_crystallised": false, "strongest_bragg_peak_of_the_cations": 0.224, "mean_atom_of_the_channel_faces": {"bonds_to_insulator_anions": 1.938, "bonds_to_insulator_cations": 0.188, "bonds_along_the_face": 0.0, "share_with_under_four_bonds": 0.062}, "largest_force_left_ev_angstrom": 0.09, "quench_ps": 14.7, "structure_from_learned_potential": {"lattice_angstrom": [[11.336, 0.0, 0.0], [0.0, 11.336, 0.0], [0.0, 0.0, 34.037]], "sites_fractional": [["Ga", 0.0518, 0.038, 0.4205], ["Ga", 0.2838, 0.2364, 0.4268], ["Ga", 0.9857, 0.4912, 0.4157], ["Ga", 0.2846, 0.7703, 0.4104], ["Ga", 0.4977, 0.9819, 0.416], ["Ga", 0.7909, 0.2782, 0.4189], ["Ga", 0.5395, 0.5284, 0.4048], ["Ga", 0.7316, 0.7249, 0.4199], ["As", 0.1407, 0.3725, 0.3797], ["As", 0.3818, 0.1204, 0.3759], ["As", 0.1342, 0.8833, 0.3758], ["As", 0.3809, 0.6241, 0.3702], ["As", 0.6396, 0.3682, 0.3738], ["As", 0.8872, 0.1248, 0.3793], ["As", 0.633, 0.8699, 0.3756], ["As", 0.8712, 0.6246, 0.3747], ["Ga", 0.0083, 0.2553, 0.3358], ["Ga", 0.2539, 0.003, 0.3324], ["Ga", 0.001, 0.7521, 0.335], ["Ga", 0.2462, 0.4955, 0.3331], ["Ga", 0.5017, 0.2488, 0.3336], ["Ga", 0.7549, 0.0018, 0.3352], ["Ga", 0.5065, 0.756, 0.3316], ["Ga", 0.7532, 0.503, 0.3315], ["As", 0.125, 0.125, 0.2914], ["As", 0.375, 0.375, 0.2914], ["As", 0.125, 0.625, 0.2914], ["As", 0.375, 0.875, 0.2914], ["As", 0.625, 0.125, 0.2914], ["As", 0.875, 0.375, 0.2914], ["As", 0.625, 0.625, 0.2914], ["As", 0.875, 0.875, 0.2914], ["Ga", 0.0, 0.0, 0.2498], ["Ga", 0.25, 0.25, 0.2498], ["Ga", 0.0, 0.5, 0.2498], ["Ga", 0.25, 0.75, 0.2498], ["Ga", 0.5, 0.0, 0.2498], ["Ga", 0.75, 0.25, 0.2498], ["Ga", 0.5, 0.5, 0.2498], ["Ga", 0.75, 0.75, 0.2498], ["As", 0.125, 0.375, 0.2082], ["As", 0.375, 0.125, 0.2082], ["As", 0.125, 0.875, 0.2082], ["As", 0.375, 0.625, 0.2082], ["As", 0.625, 0.375, 0.2082], ["As", 0.875, 0.125, 0.2082], ["As", 0.625, 0.875, 0.2082], ["As", 0.875, 0.625, 0.2082], ["Ga", 0.0, 0.25, 0.1665], ["Ga", 0.25, 0.0, 0.1665], ["Ga", 0.0, 0.75, 0.1665], ["Ga", 0.25, 0.5, 0.1665], ["Ga", 0.5, 0.25, 0.1665], ["Ga", 0.75, 0.0, 0.1665], ["Ga", 0.5, 0.75, 0.1665], ["Ga", 0.75, 0.5, 0.1665], ["As", 0.125, 0.125, 0.1249], ["As", 0.375, 0.375, 0.1249], ["As", 0.125, 0.625, 0.1249], ["As", 0.375, 0.875, 0.1249], ["As", 0.625, 0.125, 0.1249], ["As", 0.875, 0.375, 0.1249], ["As", 0.625, 0.625, 0.1249], ["As", 0.875, 0.875, 0.1249], ["Ga", 0.9965, 0.0052, 0.0858], ["Ga", 0.252, 0.2561, 0.0805], ["Ga", 0.0, 0.5005, 0.0831], ["Ga", 0.251, 0.7557, 0.083], ["Ga", 0.498, 0.005, 0.0825], ["Ga", 0.7455, 0.2564, 0.0799], ["Ga", 0.503, 0.4987, 0.0799], ["Ga", 0.7489, 0.7515, 0.0839], ["As", 0.1321, 0.3987, 0.0379], ["As", 0.389, 0.1367, 0.0387], ["As", 0.1323, 0.8973, 0.0453], ["As", 0.3768, 0.6375, 0.0385], ["As", 0.6325, 0.3885, 0.0333], ["As", 0.8754, 0.1205, 0.0418], ["As", 0.6353, 0.8848, 0.0416], ["As", 0.8766, 0.6313, 0.043], ["Ga", 0.0154, 0.2418, 0.0069], ["Ga", 0.2357, 0.0375, 0.0008], ["Ga", 0.9988, 0.7742, 0.0096], ["Ga", 0.2296, 0.5746, 0.99], ["Ga", 0.5146, 0.258, 0.9892], ["Ga", 0.7861, 0.971, 0.9972], ["Ga", 0.5241, 0.7519, 0.0011], ["Ga", 0.7515, 0.5407, 0.9921], ["Ti", 0.6552, 0.0317, 0.5061], ["Ga", 0.9156, 0.5706, 0.6497], ["O", 0.68, 0.3134, 0.5958], ["Ga", 0.9409, 0.4224, 0.7332], ["O", 0.9937, 0.0465, 0.9228], ["Ga", 0.9006, 0.6487, 0.9035], ["O", 0.4137, 0.1639, 0.6685], ["Ga", 0.1558, 0.0617, 0.9081], ["O", 0.5363, 0.643, 0.8925], ["Ga", 0.6456, 0.0882, 0.9234], ["Ga", 0.3801, 0.6562, 0.8964], ["O", 0.956, 0.3029, 0.8939], ["Ga", 0.2143, 0.8665, 0.848], ["Ti", 0.8937, 0.8873, 0.4882], ["Ga", 0.9773, 0.2026, 0.769], ["N", 0.9349, 0.7897, 0.7685], ["Ga", 0.9398, 0.3391, 0.8431], ["O", 0.6615, 0.3594, 0.6906], ["Ga", 0.5503, 0.7913, 0.6951], ["Ga", 0.181, 0.0763, 0.503], ["O", 0.783, 0.8472, 0.6121], ["Ga", 0.8329, 0.3601, 0.4963], ["N", 0.6186, 0.1216, 0.7286], ["O", 0.4189, 0.2747, 0.5872], ["O", 0.931, 0.1888, 0.8204], ["Ga", 0.4216, 0.0261, 0.6344], ["N", 0.2982, 0.8097, 0.8934], ["O", 0.7672, 0.1444, 0.8885], ["O", 0.2628, 0.8531, 0.7955], ["Ga", 0.1014, 0.2806, 0.5599], ["Ga", 0.6048, 0.5465, 0.6376], ["O", 0.0103, 0.971, 0.6223], ["O", 0.401, 0.869, 0.6485], ["O", 0.2343, 0.9179, 0.507], ["Ga", 0.4573, 0.4089, 0.7663], ["Ga", 0.8918, 0.8989, 0.9199], ["Ga", 0.1509, 0.9952, 0.5942], ["O", 0.8261, 0.051, 0.577], ["Ga", 0.8042, 0.8429, 0.6665], ["O", 0.5054, 0.8261, 0.9505], ["O", 0.7056, 0.2796, 0.4663], ["O", 0.6493, 0.9037, 0.6751], ["Ga", 0.9649, 0.4142, 0.9348], ["Ga", 0.3671, 0.7125, 0.6389], ["O", 0.664, 0.6277, 0.8002], ["N", 0.8639, 0.9783, 0.6932], ["Ga", 0.7053, 0.0631, 0.6825], ["O", 0.6013, 0.3435, 0.781], ["O", 0.0359, 0.0612, 0.7544], ["O", 0.7815, 0.7579, 0.9149], ["O", 0.3921, 0.8732, 0.4387], ["O", 0.1471, 0.1686, 0.9813], ["O", 0.1596, 0.0087, 0.859], ["O", 0.0741, 0.0567, 0.5456], ["O", 0.189, 0.8443, 0.5847], ["Ga", 0.1663, 0.7477, 0.9296], ["Ga", 0.3312, 0.6431, 0.7284], ["Ga", 0.5476, 0.2264, 0.4783], ["Ga", 0.6393, 0.2865, 0.8329], ["Ga", 0.6838, 0.2798, 0.7366], ["O", 0.9155, 0.2801, 0.9651], ["Ga", 0.3095, 0.3516, 0.5038], ["Ga", 0.7479, 0.3257, 0.6463], ["O", 0.8443, 0.5257, 0.9463], ["O", 0.8689, 0.699, 0.6821], ["N", 0.917, 0.3636, 0.4457], ["Ga", 0.9152, 0.1181, 0.5376], ["O", 0.8685, 0.9236, 0.8588], ["O", 0.7818, 0.3931, 0.8342], ["Ga", 0.2429, 0.2761, 0.9519], ["N", 0.4037, 0.2901, 0.4627], ["N", 0.1728, 0.4178, 0.4805], ["Ga", 0.5667, 0.2003, 0.5814], ["Ga", 0.8194, 0.0684, 0.8369], ["O", 0.018, 0.5362, 0.8998], ["O", 0.6342, 0.9181, 0.5417], ["O", 0.5919, 0.5681, 0.5805], ["Ga", 0.9212, 0.7984, 0.8268], ["O", 0.0049, 0.4809, 0.6872], ["N", 0.955, 0.838, 0.5369], ["O", 0.2644, 0.696, 0.4587], ["N", 0.3373, 0.6079, 0.5958], ["O", 0.4672, 0.5599, 0.7483], ["O", 0.7772, 0.4746, 0.5266], ["N", 0.2675, 0.6058, 0.9365], ["O", 0.5692, 0.0569, 0.4583], ["Ga", 0.3166, 0.5869, 0.8109], ["Ga", 0.6469, 0.0272, 0.7758], ["O", 0.8078, 0.0018, 0.7822], ["Ga", 0.1582, 0.4396, 0.7846], ["Ga", 0.4462, 0.1406, 0.7219], ["Ti", 0.1273, 0.7722, 0.772], ["O", 0.0163, 0.9339, 0.4598], ["Ga", 0.1762, 0.0277, 0.7249], ["O", 0.7834, 0.8061, 0.4621], ["Ga", 0.386, 0.908, 0.7632], ["Ti", 0.35, 0.409, 0.5969], ["O", 0.2311, 0.2192, 0.5291], ["O", 0.2803, 0.5601, 0.8625], ["N", 0.1449, 0.1513, 0.4522], ["Ga", 0.3947, 0.9207, 0.9232], ["Ti", 0.4491, 0.6052, 0.5532], ["O", 0.1138, 0.6972, 0.9808], ["Ga", 0.9164, 0.9445, 0.7458], ["O", 0.6714, 0.1309, 0.8189], ["O", 0.5458, 0.9025, 0.7842], ["Ga", 0.8957, 0.1762, 0.9215], ["O", 0.1406, 0.8643, 0.7286], ["O", 0.5287, 0.6751, 0.6567], ["O", 0.3971, 0.4591, 0.5371], ["N", 0.4043, 0.2978, 0.9513], ["N", 0.3297, 0.0495, 0.7429], ["Ga", 0.6278, 0.7204, 0.9262], ["O", 0.8695, 0.6513, 0.8468], ["O", 0.6217, 0.6185, 0.4367], ["N", 0.2016, 0.6096, 0.767], ["N", 0.5963, 0.1656, 0.5284], ["O", 0.6723, 0.7309, 0.7311], ["Ga", 0.4119, 0.332, 0.6726], ["N", 0.9657, 0.2702, 0.5222], ["O", 0.0648, 0.219, 0.6085], ["O", 0.2509, 0.1958, 0.9029], ["O", 0.1916, 0.4162, 0.5745], ["O", 0.818, 0.18, 0.6585], ["O", 0.0134, 0.7801, 0.9103], ["O", 0.8517, 0.2844, 0.7424], ["Ga", 0.9119, 0.9057, 0.5837], ["Ga", 0.3465, 0.8128, 0.4881], ["Ga", 0.7238, 0.4629, 0.5748], ["O", 0.0592, 0.4308, 0.826], ["O", 0.8249, 0.0405, 0.4975], ["O", 0.7557, 0.9826, 0.9432], ["O", 0.862, 0.5399, 0.7604], ["Ga", 0.424, 0.2171, 0.9026], ["Ga", 0.792, 0.5453, 0.814], ["Ti", 0.1526, 0.5839, 0.4806], ["Ga", 0.9593, 0.0811, 0.66], ["O", 0.9074, 0.8713, 0.9792], ["N", 0.1431, 0.6498, 0.5305], ["Ga", 0.1621, 0.4995, 0.6625], ["O", 0.422, 0.3087, 0.7258], ["N", 0.5798, 0.0702, 0.6183], ["O", 0.4878, 0.0529, 0.9076], ["O", 0.0677, 0.5776, 0.6236], ["O", 0.2723, 0.6196, 0.6776], ["O", 0.4378, 0.7309, 0.5217], ["Ga", 0.1203, 0.812, 0.5374], ["O", 0.321, 0.4206, 0.7968], ["N", 0.4286, 0.7771, 0.7319], ["Ti", 0.5485, 0.7088, 0.777], ["O", 0.137, 0.3959, 0.9409], ["O", 0.072, 0.336, 0.7523], ["Ga", 0.8287, 0.6914, 0.7388], ["O", 0.4348, 0.6915, 0.8142], ["O", 0.2556, 0.9792, 0.9489], ["O", 0.4809, 0.438, 0.6391], ["O", 0.2712, 0.0817, 0.6155], ["Ga", 0.0586, 0.2962, 0.4719], ["Ga", 0.6781, 0.9658, 0.5912], ["Ga", 0.1778, 0.5076, 0.9016], ["N", 0.7759, 0.4959, 0.6297], ["N", 0.2568, 0.363, 0.6505], ["Ga", 0.1918, 0.2082, 0.6425], ["O", 0.6363, 0.1776, 0.9668], ["O", 0.6342, 0.6485, 0.9764], ["O", 0.1111, 0.119, 0.6814], ["Ga", 0.1706, 0.5858, 0.5787], ["O", 0.0256, 0.6075, 0.451], ["O", 0.0854, 0.7777, 0.8273], ["O", 0.5181, 0.2876, 0.8665]]}, "structure_after_r2scan": {"lattice_angstrom": [[11.336, 0.0, 0.0], [0.0, 11.336, 0.0], [0.0, 0.0, 34.037]], "sites_fractional": [["Ga", 0.0341, 0.0211, 0.4211], ["Ga", 0.2616, 0.2204, 0.4267], ["Ga", 0.9685, 0.4778, 0.4169], ["Ga", 0.2709, 0.7569, 0.4108], ["Ga", 0.479, 0.9666, 0.4157], ["Ga", 0.7749, 0.2662, 0.4181], ["Ga", 0.5299, 0.5196, 0.4044], ["Ga", 0.7202, 0.7159, 0.4188], ["As", 0.1305, 0.3665, 0.381], ["As", 0.3712, 0.1123, 0.3759], ["As", 0.1258, 0.875, 0.3758], ["As", 0.3736, 0.6178, 0.3701], ["As", 0.6318, 0.3625, 0.3728], ["As", 0.8782, 0.1163, 0.379], ["As", 0.6236, 0.8642, 0.3758], ["As", 0.865, 0.6183, 0.375], ["Ga", 0.0025, 0.2494, 0.3362], ["Ga", 0.247, 0.9962, 0.3323], ["Ga", 0.9957, 0.7463, 0.3347], ["Ga", 0.2396, 0.4886, 0.3334], ["Ga", 0.4947, 0.2423, 0.3336], ["Ga", 0.7486, 0.9967, 0.3351], ["Ga", 0.5009, 0.7502, 0.3316], ["Ga", 0.7483, 0.4984, 0.3314], ["As", 0.125, 0.125, 0.2914], ["As", 0.375, 0.375, 0.2914], ["As", 0.125, 0.625, 0.2914], ["As", 0.375, 0.875, 0.2914], ["As", 0.625, 0.125, 0.2914], ["As", 0.875, 0.375, 0.2914], ["As", 0.625, 0.625, 0.2914], ["As", 0.875, 0.875, 0.2914], ["Ga", 0.0, 0.0, 0.2498], ["Ga", 0.25, 0.25, 0.2498], ["Ga", 0.0, 0.5, 0.2498], ["Ga", 0.25, 0.75, 0.2498], ["Ga", 0.5, 0.0, 0.2498], ["Ga", 0.75, 0.25, 0.2498], ["Ga", 0.5, 0.5, 0.2498], ["Ga", 0.75, 0.75, 0.2498], ["As", 0.125, 0.375, 0.2082], ["As", 0.375, 0.125, 0.2082], ["As", 0.125, 0.875, 0.2082], ["As", 0.375, 0.625, 0.2082], ["As", 0.625, 0.375, 0.2082], ["As", 0.875, 0.125, 0.2082], ["As", 0.625, 0.875, 0.2082], ["As", 0.875, 0.625, 0.2082], ["Ga", 0.0, 0.25, 0.1665], ["Ga", 0.25, 0.0, 0.1665], ["Ga", 0.0, 0.75, 0.1665], ["Ga", 0.25, 0.5, 0.1665], ["Ga", 0.5, 0.25, 0.1665], ["Ga", 0.75, 0.0, 0.1665], ["Ga", 0.5, 0.75, 0.1665], ["Ga", 0.75, 0.5, 0.1665], ["As", 0.125, 0.125, 0.1249], ["As", 0.375, 0.375, 0.1249], ["As", 0.125, 0.625, 0.1249], ["As", 0.375, 0.875, 0.1249], ["As", 0.625, 0.125, 0.1249], ["As", 0.875, 0.375, 0.1249], ["As", 0.625, 0.625, 0.1249], ["As", 0.875, 0.875, 0.1249], ["Ga", 0.9956, 0.0054, 0.0862], ["Ga", 0.2506, 0.2554, 0.0806], ["Ga", 0.9988, 0.501, 0.0833], ["Ga", 0.2506, 0.7542, 0.0837], ["Ga", 0.4972, 0.0042, 0.083], ["Ga", 0.7432, 0.2564, 0.0804], ["Ga", 0.5021, 0.4982, 0.0803], ["Ga", 0.7474, 0.7513, 0.0844], ["As", 0.1273, 0.3949, 0.0373], ["As", 0.3825, 0.1305, 0.0392], ["As", 0.1283, 0.8919, 0.0464], ["As", 0.3722, 0.633, 0.0394], ["As", 0.6264, 0.3832, 0.0336], ["As", 0.8694, 0.1175, 0.0428], ["As", 0.6302, 0.8812, 0.0421], ["As", 0.8701, 0.6266, 0.0433], ["Ga", 0.0076, 0.2366, 0.0074], ["Ga", 0.2277, 0.0285, 0.0018], ["Ga", 0.9932, 0.7693, 0.0114], ["Ga", 0.2222, 0.5651, 0.9927], ["Ga", 0.5037, 0.2501, 0.9908], ["Ga", 0.7814, 0.9661, 0.9989], ["Ga", 0.5177, 0.7463, 0.0025], ["Ga", 0.7427, 0.5339, 0.9933], ["Ti", 0.6329, 0.0139, 0.5051], ["Ga", 0.8785, 0.5455, 0.6508], ["O", 0.6396, 0.2851, 0.5977], ["Ga", 0.9126, 0.396, 0.7333], ["O", 0.9822, 0.0362, 0.9226], ["Ga", 0.8872, 0.6356, 0.9055], ["O", 0.3924, 0.139, 0.6701], ["Ga", 0.1439, 0.049, 0.9086], ["O", 0.5236, 0.6366, 0.8927], ["Ga", 0.6322, 0.0755, 0.9261], ["Ga", 0.3673, 0.644, 0.8983], ["O", 0.9321, 0.2937, 0.893], ["Ga", 0.192, 0.8477, 0.8502], ["Ti", 0.8747, 0.8719, 0.4898], ["Ga", 0.9474, 0.1807, 0.7697], ["N", 0.9074, 0.7658, 0.7713], ["Ga", 0.9099, 0.3252, 0.8422], ["O", 0.6215, 0.3293, 0.6925], ["Ga", 0.4845, 0.7962, 0.6862], ["Ga", 0.1521, 0.0553, 0.5038], ["O", 0.7384, 0.8268, 0.6171], ["Ga", 0.807, 0.3397, 0.4966], ["N", 0.5853, 0.1014, 0.7346], ["O", 0.382, 0.255, 0.5875], ["O", 0.9009, 0.173, 0.8212], ["Ga", 0.3798, 0.0093, 0.6329], ["N", 0.2835, 0.7962, 0.895], ["O", 0.7506, 0.1312, 0.8902], ["O", 0.243, 0.8189, 0.7985], ["Ga", 0.0701, 0.2568, 0.5598], ["Ga", 0.5655, 0.5265, 0.6386], ["O", 0.9719, 0.9464, 0.6245], ["O", 0.358, 0.8476, 0.6506], ["O", 0.2075, 0.898, 0.5096], ["Ga", 0.4261, 0.3906, 0.7649], ["Ga", 0.8801, 0.8866, 0.922], ["Ga", 0.1109, 0.9737, 0.596], ["O", 0.7894, 0.0261, 0.5786], ["Ga", 0.7434, 0.8066, 0.6743], ["O", 0.4937, 0.817, 0.9516], ["O", 0.6841, 0.2629, 0.4644], ["O", 0.5964, 0.9061, 0.6736], ["Ga", 0.9523, 0.4021, 0.9341], ["Ga", 0.3216, 0.6887, 0.6373], ["O", 0.6688, 0.633, 0.7879], ["N", 0.8232, 0.9447, 0.6979], ["Ga", 0.6784, 0.0379, 0.6922], ["O", 0.5701, 0.3293, 0.7819], ["O", 0.0023, 0.0359, 0.7571], ["O", 0.77, 0.7468, 0.9176], ["O", 0.3731, 0.8602, 0.4404], ["O", 0.1384, 0.1593, 0.9837], ["O", 0.1519, 0.9956, 0.8595], ["O", 0.0455, 0.0387, 0.5476], ["O", 0.1603, 0.8244, 0.5881], ["Ga", 0.1552, 0.736, 0.932], ["Ga", 0.3018, 0.62, 0.7273], ["Ga", 0.5265, 0.2096, 0.4763], ["Ga", 0.6123, 0.274, 0.8333], ["Ga", 0.6518, 0.2591, 0.7392], ["O", 0.907, 0.2684, 0.9651], ["Ga", 0.2827, 0.3287, 0.5041], ["Ga", 0.7052, 0.2964, 0.648], ["O", 0.8349, 0.5157, 0.9473], ["O", 0.843, 0.6719, 0.6833], ["N", 0.8967, 0.3505, 0.4465], ["Ga", 0.8847, 0.0966, 0.5406], ["O", 0.8492, 0.9094, 0.8613], ["O", 0.7519, 0.3813, 0.834], ["Ga", 0.2312, 0.2648, 0.9532], ["N", 0.3791, 0.2704, 0.4634], ["N", 0.1463, 0.3999, 0.4824], ["Ga", 0.5261, 0.1762, 0.5781], ["Ga", 0.7932, 0.0526, 0.8398], ["O", 0.0072, 0.5256, 0.8998], ["O", 0.6112, 0.8966, 0.5386], ["O", 0.5559, 0.542, 0.5817], ["Ga", 0.8933, 0.7814, 0.829], ["O", 0.971, 0.4501, 0.6866], ["N", 0.926, 0.8206, 0.5402], ["O", 0.2421, 0.6801, 0.4585], ["N", 0.2988, 0.5819, 0.5957], ["O", 0.4416, 0.5366, 0.7426], ["O", 0.7443, 0.4454, 0.5291], ["N", 0.2573, 0.5923, 0.9385], ["O", 0.5509, 0.0428, 0.457], ["Ga", 0.2931, 0.5689, 0.8115], ["Ga", 0.6146, 0.0076, 0.781], ["O", 0.7746, 0.9772, 0.7867], ["Ga", 0.1294, 0.4218, 0.7841], ["Ga", 0.4147, 0.1183, 0.7239], ["Ti", 0.0973, 0.749, 0.7743], ["O", 0.9995, 0.9208, 0.4621], ["Ga", 0.1412, 0.007, 0.7265], ["O", 0.7667, 0.7955, 0.4621], ["Ga", 0.3528, 0.885, 0.7645], ["Ti", 0.3135, 0.3874, 0.5983], ["O", 0.2027, 0.1978, 0.5299], ["O", 0.2653, 0.5512, 0.8637], ["N", 0.1232, 0.1354, 0.4527], ["Ga", 0.381, 0.9089, 0.924], ["Ti", 0.4154, 0.5824, 0.5541], ["O", 0.1093, 0.6902, 0.9835], ["Ga", 0.8815, 0.9186, 0.7497], ["O", 0.6415, 0.1143, 0.8227], ["O", 0.5148, 0.8786, 0.7844], ["Ga", 0.8823, 0.1645, 0.9219], ["O", 0.1159, 0.8424, 0.7322], ["O", 0.4869, 0.6598, 0.6545], ["O", 0.3652, 0.4378, 0.5381], ["N", 0.3921, 0.2886, 0.953], ["N", 0.2963, 0.026, 0.7441], ["Ga", 0.6154, 0.7109, 0.9274], ["O", 0.841, 0.6349, 0.8493], ["O", 0.6128, 0.6088, 0.4361], ["N", 0.1775, 0.59, 0.768], ["N", 0.5726, 0.1499, 0.5264], ["O", 0.6559, 0.7343, 0.7206], ["Ga", 0.3768, 0.3055, 0.6735], ["N", 0.937, 0.2473, 0.5224], ["O", 0.0246, 0.2008, 0.6085], ["O", 0.2395, 0.1817, 0.9047], ["O", 0.1576, 0.3923, 0.5756], ["O", 0.7748, 0.1481, 0.6619], ["O", 0.001, 0.7664, 0.9128], ["O", 0.8202, 0.2605, 0.7437], ["Ga", 0.8692, 0.8782, 0.5873], ["Ga", 0.32, 0.7964, 0.4891], ["Ga", 0.6871, 0.4342, 0.5768], ["O", 0.0219, 0.4217, 0.823], ["O", 0.8031, 0.0225, 0.4986], ["O", 0.7458, 0.973, 0.9453], ["O", 0.8419, 0.5151, 0.7608], ["Ga", 0.4105, 0.2048, 0.9047], ["Ga", 0.7706, 0.5327, 0.8134], ["Ti", 0.1309, 0.5662, 0.4811], ["Ga", 0.9162, 0.0457, 0.6636], ["O", 0.9022, 0.867, 0.9809], ["N", 0.1149, 0.631, 0.531], ["Ga", 0.1253, 0.4747, 0.6625], ["O", 0.3835, 0.2842, 0.7273], ["N", 0.5203, 0.0385, 0.6078], ["O", 0.4754, 0.0414, 0.9093], ["O", 0.0314, 0.5519, 0.6237], ["O", 0.2331, 0.5989, 0.6778], ["O", 0.4052, 0.7095, 0.5235], ["Ga", 0.092, 0.792, 0.5402], ["O", 0.2929, 0.4035, 0.7971], ["N", 0.3983, 0.757, 0.7314], ["Ti", 0.5244, 0.6955, 0.7708], ["O", 0.1228, 0.3796, 0.9401], ["O", 0.0447, 0.3113, 0.7529], ["Ga", 0.7941, 0.6674, 0.7419], ["O", 0.4289, 0.654, 0.8097], ["O", 0.2436, 0.9674, 0.9501], ["O", 0.4419, 0.4174, 0.6414], ["O", 0.2262, 0.0611, 0.6204], ["Ga", 0.0336, 0.2774, 0.4724], ["Ga", 0.6378, 0.9408, 0.5907], ["Ga", 0.1661, 0.4968, 0.9039], ["N", 0.736, 0.469, 0.6321], ["N", 0.2206, 0.338, 0.6525], ["Ga", 0.1436, 0.1896, 0.6444], ["O", 0.6247, 0.1682, 0.9686], ["O", 0.624, 0.6403, 0.9777], ["O", 0.0668, 0.0962, 0.684], ["Ga", 0.1319, 0.5591, 0.5783], ["O", 0.0029, 0.5933, 0.4532], ["O", 0.0588, 0.765, 0.8296], ["O", 0.495, 0.2809, 0.8676]]}, "definitions": "The barrier for holes is the channel's valence edge less the insulator's, and that for electrons is the insulator's conduction edge less the channel's. By our own rule, the glass's valence edge passes over one filled level for every 20 anions, which in oxides usually puts it 0.2 to 0.7 eV under the highest, and with nitrogen can put it further. Its conduction edge passes over up to as many empty levels that are spread over fewer than ten atoms.", "run_times": ["r²SCAN and HSE06 on the channel's crystal in our DFT code (8 atoms): 46 s on 16 vCPUs (Intel Xeon).", "melt, quench and vibrations of the glass with PET-MAD, 6 runs (123 atoms): 1,016 to 3,246 s each on 4 vCPUs (AMD EPYC, Intel Xeon).", "r²SCAN relaxation of the glass in our DFT code, 6 runs (123 atoms): 162 to 761 s each on 16 vCPUs (AMD EPYC, Intel Xeon).", "levels of the glass in our DFT code, once with HSE06 and twice with dielectric-dependent PBE0, 6 runs (123 atoms): 412 to 1,396 s each on 16 vCPUs (AMD EPYC, Intel Xeon).", "melt and quench of the insulator on the channel with PET-MAD, 10 runs (258 atoms): 1,329 to 2,389 s each on 16 vCPUs (AMD EPYC).", "r²SCAN relaxation of the stack in our DFT code, 10 runs (258 atoms): 232 to 903 s each on 16 vCPUs (AMD EPYC, Intel Xeon)."]}